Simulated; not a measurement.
{"formula": "La4S2Br3", "space_group": "P-3m1", "property": "optical response and colour of a metal", "method": {"name": "r²SCAN+rVV10", "program": "dft", "known_error": "In our tests on 21 metals, its reflectance near 633 nm missed the measured one by 4 percentage points in the median, but by 19 to 28 in copper, TiN and AuAl₂, and in an earlier test by 38 in VN."}, "notes": ["The spectrum is that of independent particles, without local fields or spin–orbit coupling. The free electrons' damping isn't calculated, but taken as 0.1 eV. The transitions between bands are smeared by 0.1 eV, and their lifetimes, which would smooth peaks and dips, are left out.", "A reflectance is a flat surface's at normal incidence, and the colour is that of its mirror reflection in daylight. They and ε are means over polarisations. The film is free-standing and has that mean ε, and the sunlight is AM1.5G. The sphere is far smaller than the wavelength, and a value for a range is a mean over photon energy.", "Local fields would change ε most for light polarised perpendicular to its layers. r²SCAN+rVV10 misplaces the f levels of La, so the transitions from or to them are unreliable.", "The lowest plasmon is taken as the first energy at which ε₁ rises through zero with an ε₂ under 2, or under 5 if that zero is sharp. The strongest peak of energy loss can lie far higher. Over 8 eV ε₁ often grazes zero, so the plasmon can be many eV wide, and another zero could have counted. Its energy hasn't been tested against measurement."], "caution": "Some of these results are doubtful; see the notes after them.", "values": {"unscreened_plasma_energy_of_free_electrons_eV": 3.13, "least_unscreened_plasma_energy_over_polarisations_eV": 0.16, "polarisation_of_plasmon_and_onset": "across c", "lowest_plasmon_eV": 11.23, "interband_onset_eV": null, "reflectance_percent": {"450 nm": 21, "550 nm": 32, "633 nm": 62, "650 nm": 67}, "permittivity_at_633_nm": {"ε1": -4.3, "ε2": 3.0}, "interband_ε2": {"0.5 eV": 32, "0.75 eV": 18, "1 eV": 12, "1.25 eV": 9.0, "1.5 eV": 17, "2 eV": 2.7, "3 eV": 3.2, "5 eV": 1.4}, "plasmonic_quality_−ε1/ε2_at_633_nm": 1.4, "colour_CIELAB": {"L*": 67, "a*": 21, "b*": 23, "C*": 31}, "sunlight_absorbed_by_an_opaque_piece_percent": 47, "daylight_through_a_10_nm_film_percent": 74, "width_of_hyperbolic_range_eV": 0.64, "absorption_of_a_small_sphere_in_water_um2_per_um3": {"400 to 700 nm": 42, "700 to 1350 nm": 9.2}, "mean_interband_ε2_from_800_to_2500_nm": 16}, "structure": {"cell": {"a": 4.182, "c": 17.093}, "sites": [["La", "2c", 0, 0, 0.3005], ["La", "2d", "1/3", "2/3", 0.1196], ["S", "2d", "1/3", "2/3", 0.7897], ["Br", "1a", 0, 0, 0], ["Br", "2d", "1/3", "2/3", 0.4113]], "relaxed_in": "r²SCAN+rVV10", "starting_structure": "a calculated one from the Alexandria database"}, "ground_state": {"method": "r²SCAN+rVV10", "program": "dft", "energy_above_hull_meV_per_atom": 18, "magnetic_order": "none"}, "notes_on_the_results": {"notes": ["The free electrons' plasma energy is 3.13 eV (3.8 across c and 0.2 along c). The plasmon is given for light polarised across c, where the crystal conducts best. That polarisation's ε₁ first rises through zero at 2.58 eV, but with an ε₂ of 2.9 that is too damped to count as a plasmon. With such a loss a zero counts only if its width is under a fifth of its energy, and this one's width is more than that energy. The lowest zero that is sharp, or has little loss, is the plasmon at 11.23 eV. By axis, the lowest plasmons are: none under 8 eV (a zero at 2.58 eV is too damped) across c and 2.30 eV (a zero at 0.56 eV is too damped) along c.", "Up to 8 eV, the mean ε₂ of the transitions between bands has local peaks of 17 at 1.5 eV, 3.2 at 3.0 eV and 6.1 at 6.8 eV. For light polarised across c, the ε₂ of the transitions between bands is already over 1 at 0.3 eV, the lowest energy that is looked at, so no onset is given. But it falls under 1 higher up. Counting only energies below 5 eV, it stays there longest from 3.80 eV, and that stretch ends at 4.52 eV. A clear window, in which it stays under 1 just above the plasmon, is looked for only where the plasmon lies under 5 eV.", "At 633 nm, by axis, ε is −3.0 + 2.4i across c and −6.7 + 4.0i along c. Depending on the polarisation, it reflects 58% across c and 71% along c, a contrast of 14 points by the unrounded values.", "Between 0.5 and 5 eV, a small sphere of it in water absorbs with its most prominent peak at 1.96 eV, where its cross-section for each volume is 66 μm² per μm³ and ε is −3.0 + 2.4i for the polarisation that absorbs most. The sphere's plasmon needs ε₁ near −3.5 and a small ε₂.", "From 0.71 eV to 1.35 eV the crystal is hyperbolic: ε₁ is negative for one polarisation and positive for another, and in both larger in size than ε₂. The loss matters least at 0.96 eV, where ε is −25 + 14i across c and 18 + 9.9i along c. Its lower end is set by the positive ε₁, and just beyond it ε is 6.7 + 7.0i along c. Its upper end is set by the positive ε₁, and just beyond it ε is 21 + 21i along c.", "Along the direction that has next to no free electrons, ε₁ is negative near 1.8 eV, just above a strong transition between bands. Local fields would move that resonance up, and its lifetime, which the smearing here gives no far tail, would weaken it. So a contrast, a colour or a hyperbolic range that rests on it is unreliable."]}, "run_times": {"this_property": ["r²SCAN+rVV10 single point with independent-particle optics (9 atoms, 324 k-points, 159 bands, k·p interpolation between the k-points): 2.6 min on 4 vCPUs (Intel Xeon)."]}}